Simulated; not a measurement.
{"material": "amorphous Ge₃₂Te₅₀S₁₈", "family": "infrared chalcogenide glasses", "design": {"base": "Te", "second": "S", "second_percent": 18, "third": "Ge", "third_percent": 32, "fourth": null, "fourth_percent": 0}, "nominal_atomic_percent": {"Ge": 32.0, "S": 18.0, "Te": 50.0}, "method": "One cell of this glass, which learned potentials quenched from the melt and DFT then relaxed. One cell's values scatter about the glass's. The melts were cooled under a load, which was chosen to bring six trial glasses near their measured densities. So fast a quench leaves more disorder than a real glass has, and the composition may really crystallise or unmix. The cells were relaxed in r²SCAN+rVV10 at one k-point, without spin, first by VASP and then more tightly by our DFT code, which moved this cell's atoms by up to 0.16 Å. The density, the neighbours, the spectrum and HSE06's levels are our DFT code's, of the cells as it left them. The moduli, the formation energy and any dielectric constant are VASP's, of the cells as VASP had left them. A cell counts as relaxed if no force is over 0.15 eV/Å. A learned potential proposes how the ions follow a strain or a field, and directions in which it slides are pinned. That can leave one cell's modulus a fifth too high. The moduli are Voigt's averages, an upper bound. Neighbours are counted within 0.4 Å of the sum of their covalent radii but not across four-membered rings, and their means are over the atoms. The mean bond length averages each kind of bond's median. The formation energy is from the elements' crystals and molecules, whose runs had their own cutoff and k-meshes, with no correction. The electrons' responses are plain r²SCAN's. The spectrum is our DFT code's, of independent electrons on a 2×2×2 mesh, with the empty bands raised by HSE06's shift. Tauc's line is fitted where α is 100,000 to 400,000 per cm. The index is at 1550 nm, from that spectrum alone. The index leaves out the defects' absorption, below the Tauc gap or under 0.25 eV in r²SCAN. A nearly gapless cell's index can be a fifth from the others'. In plain r²SCAN this cell's gap is 0.33 eV at Γ, but 0.13 eV on the spectrum's mesh, so a gap at Γ overstates its band gap.", "check_against_measurements": {"summary": "Against measurements on chalcogenide films and glasses, this method's mean error, and its root-mean-square error in a change, were: density 3% low and 4% (32 cases, and 1 with no value); Young's modulus 14% low and 20% (32 cases); index 7% high and 11% (18 cases); dielectric constant κ 4% high and 24% (8 cases, and 2 with no value); Tauc gap 22% low and 29% (27 cases). Over amorphous materials of all sorts, they were 1% high and 2% for 50 bond lengths, and 1% high and 13% for 53 coordination numbers. Between like materials the Tauc gap did no better than predicting no change. There were too few cases to judge dielectric constant κ. No formation energy or thermal conductivity was compared. The check didn't have our DFT code's relaxation, spectra and levels, so the errors with those are untested.", "properties": {"density": {"bar": "met", "least_change_taken_as_resolved": "10%"}, "Young's modulus": {"bar": "missed, with an error in a change of 20%, against a bar of 13% and 44% for predicting no change", "least_change_taken_as_resolved": "22%"}, "refractive index": {"bar": "missed, with an error in a change of 11%, against a bar of 3.5% and 22% for predicting no change", "least_change_taken_as_resolved": "13%"}, "mean bond length": {"bar": "missed, with an error in a change of 2.7% among films, against a bar of 2% and 22% for predicting no change", "least_change_taken_as_resolved": "4%"}, "mean coordination number": {"bar": "missed, with an error in a change of 13% (15% among films), against a bar of 10% and 69% for predicting no change", "least_change_taken_as_resolved": "17%"}}, "failed": {"Tauc gap, between like materials": "an error in a change of 29%, against a bar of 9% and 24% for predicting no change"}}, "atoms_in_the_cell": {"Ge": 32, "S": 18, "Te": 50}, "density_g_per_cm3": 4.8, "youngs_modulus_gpa": null, "mean_coordination": 2.66, "mean_bond_length_angstrom": 2.561, "formation_energy_ev_per_atom": -0.016, "refractive_index": 3.718, "tauc_gap_ev": 0.566, "bulk_modulus_gpa": null, "shear_modulus_gpa": null, "hse06_gap_between_levels_at_gamma_ev": 0.473, "failures": ["It gave no response to a field. As VASP had left it, its gap in r²SCAN is under 0.25 eV, which is too narrow for a finite field."], "structure_from_the_learned_potential": {"cubic_cell_side_angstrom": 14.745, "positions_angstrom": {"Ge": [[9.049, 4.862, 7.787], [10.466, 13.502, 9.806], [1.327, 11.154, 5.266], [2.416, 3.638, 1.736], [14.237, 6.205, 8.048], [14.627, 2.301, 11.861], [13.445, 2.419, 3.785], [2.494, 10.283, 1.634], [12.993, 7.703, 11.272], [14.006, 4.985, 1.387], [0.103, 10.749, 10.901], [7.138, 0.609, 3.56], [3.348, 3.918, 8.021], [2.436, 8.522, 8.451], [9.047, 10.366, 7.893], [5.44, 1.938, 10.171], [7.991, 7.229, 5.658], [8.598, 14.463, 6.815], [10.419, 7.604, 14.122], [5.156, 10.239, 9.313], [0.006, 4.126, 5.09], [9.723, 14.733, 0.969], [2.369, 10.84, 7.49], [11.78, 6.389, 5.512], [13.916, 12.745, 7.619], [7.109, 6.742, 13.798], [3.186, 0.982, 13.4], [7.142, 3.33, 7.051], [2.089, 3.139, 11.006], [14.437, 7.72, 13.452], [10.446, 11.463, 0.052], [12.417, 2.263, 0.548]], "S": [[1.128, 12.093, 8.847], [3.379, 3.146, 12.826], [11.23, 0.695, 14.225], [2.572, 5.005, 9.967], [4.483, 11.533, 7.569], [10.792, 11.541, 8.848], [14.434, 4.055, 7.342], [13.215, 9.475, 9.881], [8.691, 7.09, 7.79], [8.872, 13.041, 14.513], [14.261, 6.054, 10.264], [1.804, 9.279, 14.548], [13.942, 11.267, 5.814], [12.422, 7.349, 7.439], [1.35, 7.119, 7.125], [1.438, 5.527, 0.913], [5.666, 3.994, 8.782], [8.804, 1.075, 5.036]], "Te": [[5.688, 7.954, 2.75], [4.828, 14.239, 12.108], [10.783, 4.619, 9.779], [12.938, 0.309, 5.188], [0.575, 0.224, 6.542], [7.692, 9.261, 13.354], [14.667, 1.478, 1.654], [11.46, 10.811, 12.507], [10.411, 6.987, 11.129], [3.77, 0.935, 1.206], [12.79, 7.351, 0.781], [6.806, 5.62, 11.447], [6.695, 5.076, 5.021], [6.493, 9.285, 5.194], [6.378, 12.883, 3.135], [7.195, 3.143, 12.569], [10.615, 13.664, 3.157], [3.751, 10.677, 11.489], [12.336, 12.054, 1.718], [9.074, 2.098, 10.657], [2.065, 13.42, 4.075], [0.681, 0.199, 13.177], [14.111, 10.383, 13.79], [10.628, 0.764, 8.129], [8.214, 14.067, 11.04], [4.896, 7.775, 8.528], [12.667, 13.649, 11.228], [5.062, 1.911, 4.502], [9.037, 9.46, 1.077], [13.99, 6.384, 4.105], [10.139, 7.971, 4.337], [1.304, 12.553, 1.555], [13.082, 3.897, 13.329], [2.825, 1.398, 9.21], [5.138, 10.334, 1.434], [2.481, 4.052, 4.46], [5.569, 13.564, 0.518], [6.398, 14.657, 8.412], [13.504, 1.207, 9.784], [8.298, 12.068, 5.947], [7.956, 1.831, 1.396], [5.011, 4.193, 1.088], [10.789, 4.047, 5.916], [8.944, 5.652, 0.49], [1.951, 8.59, 11.065], [7.516, 10.808, 10.077], [4.693, 6.75, 0.093], [1.888, 9.076, 3.866], [4.569, 14.594, 6.231], [11.211, 3.241, 2.707]]}}, "structure_relaxed_by_dft": {"cubic_cell_side_angstrom": 14.753, "positions_angstrom": {"Ge": [[8.765, 4.76, 7.69], [10.602, 13.244, 9.554], [1.387, 11.185, 5.321], [2.401, 4.289, 2.339], [14.074, 6.305, 8.289], [14.604, 2.302, 11.922], [13.57, 2.484, 4.018], [2.383, 10.505, 1.687], [12.914, 7.684, 11.504], [13.971, 5.256, 1.735], [0.179, 10.695, 11.061], [7.261, 0.645, 3.452], [3.302, 3.605, 7.973], [2.397, 8.483, 8.497], [9.072, 10.21, 7.575], [5.348, 1.859, 10.496], [7.975, 7.189, 5.461], [8.646, 14.321, 6.692], [10.267, 7.615, 14.226], [5.257, 9.987, 9.187], [0.016, 4.08, 5.555], [9.985, 0.14, 1.009], [2.426, 10.799, 7.53], [11.721, 6.321, 5.698], [14.018, 12.736, 7.837], [6.881, 6.728, 13.676], [3.272, 0.957, 13.305], [6.91, 3.22, 6.625], [1.986, 2.953, 10.819], [14.276, 7.694, 13.697], [10.405, 11.566, 14.667], [12.671, 2.555, 0.686]], "S": [[1.289, 12.142, 8.883], [3.57, 3.034, 12.46], [11.681, 0.796, 14.441], [2.381, 4.819, 9.659], [4.567, 11.438, 7.593], [10.866, 11.312, 8.517], [14.116, 4.131, 7.689], [13.21, 9.432, 10.103], [8.485, 7.006, 7.645], [9.079, 13.356, 14.374], [14.261, 6.103, 10.494], [1.884, 9.702, 14.439], [14.006, 11.534, 5.861], [12.193, 7.34, 7.65], [0.977, 7.369, 7.198], [1.404, 6.115, 1.501], [5.455, 4.107, 8.271], [8.867, 1.048, 4.991]], "Te": [[5.416, 7.926, 2.633], [4.876, 14.253, 11.891], [10.641, 4.608, 9.606], [13.344, 0.051, 4.877], [0.25, 0.535, 7.009], [7.519, 9.26, 13.215], [0.328, 2.075, 1.862], [11.367, 10.803, 12.407], [10.396, 6.763, 11.417], [3.9, 0.898, 1.106], [12.522, 7.505, 0.995], [6.639, 5.477, 11.339], [6.861, 5.051, 4.563], [6.371, 9.186, 5.096], [6.53, 12.93, 2.964], [7.429, 3.0, 12.301], [10.651, 13.6, 3.154], [3.997, 10.354, 11.461], [12.288, 11.988, 1.637], [9.438, 2.001, 10.479], [2.534, 13.26, 4.187], [0.733, 0.294, 13.309], [14.213, 10.372, 13.835], [10.857, 0.437, 7.817], [8.424, 13.87, 10.866], [4.811, 7.553, 8.412], [12.621, 13.423, 11.24], [5.078, 1.875, 4.292], [8.841, 9.627, 0.912], [14.021, 6.325, 4.396], [10.236, 7.908, 4.323], [1.199, 12.804, 1.839], [13.23, 4.063, 13.343], [2.811, 1.193, 9.032], [5.006, 10.363, 1.43], [2.628, 4.015, 5.412], [5.856, 13.785, 0.405], [6.628, 14.741, 8.487], [13.302, 1.239, 9.917], [8.04, 11.982, 5.781], [8.204, 1.993, 1.414], [4.647, 4.094, 0.81], [10.763, 3.931, 5.978], [8.674, 5.728, 0.484], [1.964, 8.473, 11.112], [7.661, 10.445, 9.868], [4.437, 6.785, 14.641], [1.568, 9.128, 3.746], [4.712, 0.004, 6.309], [11.349, 3.409, 2.884]]}}, "structure_as_vasp_had_left_it": {"cubic_cell_side_angstrom": 14.766, "positions_angstrom": {"Ge": [[8.802, 4.773, 7.7], [10.619, 13.278, 9.529], [1.399, 11.187, 5.329], [2.372, 4.297, 2.362], [14.113, 6.313, 8.288], [14.616, 2.317, 11.927], [13.615, 2.491, 4.003], [2.378, 10.456, 1.699], [12.907, 7.71, 11.488], [13.977, 5.264, 1.708], [0.135, 10.735, 11.05], [7.268, 0.63, 3.425], [3.31, 3.67, 7.986], [2.405, 8.516, 8.534], [9.008, 10.23, 7.634], [5.352, 1.856, 10.461], [7.978, 7.221, 5.507], [8.67, 14.313, 6.655], [10.292, 7.618, 14.233], [5.219, 10.093, 9.274], [0.045, 4.096, 5.537], [10.015, 0.105, 1.021], [2.408, 10.83, 7.557], [11.737, 6.342, 5.692], [13.991, 12.77, 7.796], [6.921, 6.662, 13.732], [3.27, 0.932, 13.288], [6.923, 3.243, 6.686], [1.992, 2.981, 10.838], [14.277, 7.713, 13.695], [10.411, 11.538, 14.686], [12.703, 2.526, 0.672]], "S": [[1.219, 12.151, 8.898], [3.571, 3.028, 12.487], [11.735, 0.734, 14.471], [2.391, 4.863, 9.699], [4.54, 11.514, 7.648], [10.843, 11.332, 8.5], [14.16, 4.138, 7.678], [13.199, 9.452, 10.071], [8.513, 7.023, 7.686], [9.101, 13.343, 14.383], [14.275, 6.124, 10.5], [1.826, 9.601, 14.499], [14.018, 11.545, 5.829], [12.241, 7.365, 7.637], [1.041, 7.347, 7.215], [1.404, 6.122, 1.483], [5.475, 4.14, 8.34], [8.869, 1.05, 4.97]], "Te": [[5.447, 7.92, 2.667], [4.896, 14.256, 11.875], [10.671, 4.615, 9.62], [13.413, 0.035, 4.809], [0.275, 0.534, 6.967], [7.512, 9.202, 13.244], [0.383, 2.112, 1.844], [11.381, 10.803, 12.415], [10.387, 6.782, 11.373], [3.882, 0.826, 1.079], [12.544, 7.531, 1.014], [6.638, 5.456, 11.376], [6.855, 5.077, 4.617], [6.341, 9.207, 5.163], [6.533, 12.924, 2.94], [7.414, 2.953, 12.305], [10.644, 13.566, 3.174], [3.901, 10.478, 11.515], [12.285, 11.941, 1.664], [9.43, 1.982, 10.489], [2.576, 13.229, 4.162], [0.728, 0.283, 13.289], [14.186, 10.395, 13.845], [10.874, 0.453, 7.784], [8.431, 13.893, 10.848], [4.845, 7.635, 8.516], [12.648, 13.459, 11.213], [5.094, 1.896, 4.233], [8.836, 9.609, 0.925], [14.032, 6.338, 4.38], [10.232, 7.964, 4.363], [1.19, 12.757, 1.842], [13.207, 4.058, 13.348], [2.795, 1.236, 9.024], [5.005, 10.343, 1.43], [2.663, 4.057, 5.38], [5.89, 13.777, 0.364], [6.631, 0.039, 8.439], [13.31, 1.252, 9.919], [7.985, 11.956, 5.781], [8.234, 1.97, 1.389], [4.64, 4.015, 0.864], [10.782, 3.948, 5.967], [8.754, 5.682, 0.495], [1.94, 8.515, 11.143], [7.634, 10.549, 9.948], [4.485, 6.735, 14.726], [1.609, 9.103, 3.792], [4.696, 0.067, 6.296], [11.38, 3.389, 2.856]]}}, "notes_on_the_results": {"why_null": "Values of youngs_modulus_gpa, bulk_modulus_gpa and shear_modulus_gpa that aren't known to be sound are left out."}, "run_times": ["melt and quench on a learned NEP in LAMMPS, and an anneal on PET-MAD-S 1.6, 6 runs (100 atoms): 973 to 1,329 s each on 4 vCPUs (AMD EPYC).", "r²SCAN+rVV10 relaxation in our DFT code, 6 runs (100 atoms): 90 to 157 s each on 8 vCPUs (AMD EPYC).", "r²SCAN optical spectrum and HSE06 levels in our DFT code, 6 runs (100 atoms): 110 to 304 s each on 16 vCPUs (AMD EPYC, Intel Xeon)."]}